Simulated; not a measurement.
{"formula": "La4B4Br5", "space_group": "C2/m", "property": "Bader charges", "method": {"name": "r²SCAN+rVV10, with Bader's analysis of the density", "program": "our DFT code", "known_error": "In our tests on over 100 crystals, our DFT code's and VASP's mean charges of an element differed by 0.01 e in the median, and by about 0.3 e at most, in perchlorates, where our DFT code's match a calculation with all the electrons."}, "notes": ["Sites are numbered by element in the order of the structure's list, and are given only where an element's atoms differ by 0.05 e or more.", "A Bader charge is not an oxidation state: in a salt it's usually smaller, and in an alloy it also counts how the atoms share the space.", "Our own script averages the atoms' charges, and gives any maximum of the density on a bond between two like atoms of a non-metal or metalloid to those atoms.", "Electrons between the atoms, as in an electride, count as an atom's unless the density has a maximum there."], "structure": {"cell": {"a": 18.247, "b": 4.296, "c": 19.122, "beta": 117.77}, "sites": [["La", "4i", 0.1157, 0, 0.3014], ["La", "4i", 0.1581, 0, 0.583], ["La", "4i", 0.3411, 0, 0.2248], ["La", "4i", 0.3722, 0, 0.8768], ["B", "4i", 0.1918, 0, 0.2136], ["B", "4i", 0.2734, 0, 0.3256], ["B", "8j", 0.233, 0.3154, 0.2702], ["Br", "2a", 0, 0, 0], ["Br", "2d", 0, 0.5, 0.5], ["Br", "4i", 0.0401, 0, 0.6666], ["Br", "4i", 0.22, 0, 0.9061], ["Br", "4i", 0.3332, 0, 0.5666], ["Br", "4i", 0.4955, 0, 0.1832]], "relaxed_in": "r²SCAN+rVV10", "starting_structure": "a measured one from the Crystallography Open Database"}, "values": {"mean_charges_e": {"La": 1.7, "B": -0.75, "Br": -0.76}, "charges_of_unlike_sites_e": {"B1": -0.75, "B2": -0.69, "B3": -0.78, "Br1": -0.8, "Br2": -0.79, "Br3": -0.75, "Br4": -0.73, "Br5": -0.78, "Br6": -0.76}, "mean_basin_volumes_Å3": {"La": 23.1, "B": 12.8, "Br": 36.7}}, "ground_state": {"method": "r²SCAN+rVV10", "program": "our DFT code", "energy_above_hull_meV_per_atom": 0, "magnetic_order": "none"}, "run_times": {"this_property": ["Our DFT code, r²SCAN+rVV10 single point with Bader charges (26 atoms, 225 k-points): 59 s on 16 vCPUs (AMD EPYC)."]}}